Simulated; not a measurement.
{"material": "amorphous Ti₂Y₂O₇ on Si", "family": "amorphous insulators on silicon, germanium and other cubic channels", "design": {"channel": "Si", "host": "Ti", "guest": "Y", "share": 0.5, "nitrogen": 0}, "what": "one periodic stack of amorphous Ti₂Y₂O₇ and Si(001), with two interfaces", "formula": "Ti20Y20O86Si88", "method": "A stack is periodic, with two abrupt interfaces on Si(001), and has no native oxide, interlayer, hydrogen or fixed charge. The insulator has just enough extra anions to take the electrons of the faces' cut bonds. The insulator was melted and quenched between the faces by the learned potential PET-MAD, with every mass set to 25 u, under restraints that keep the channel whole, its back bonds free of anions, the anions apart and the film unpolarised. Then r²SCAN relaxed it for up to about eight steps at one k-point, with the channel's inner planes held, and lined up the two sides by the potentials at their atoms. The insulator's edges are medians over 6 cells of the glass alone, which PET-MAD quenched and r²SCAN relaxed. They are from PBE0 with 1/ε∞ of exact exchange, in one snapshot of PET-MAD's zero-point and 300 K vibrations. The channel's edges are HSE06's at r²SCAN's lattice, with the valence edge raised as spin–orbit coupling raises r²SCAN's. The code is our DFT code, but for the channel's lattice and spin–orbit shift and the glass's ε∞, which are VASP's.", "check_against_measurements": {"summary": "This method failed its check, against internal photoemission from one group on 12 channels and photoemission from seven groups on silicon. Between channels, a change in the insulator's conduction edge over the channel's valence edge was 0.68 eV off (root mean square), where 0.5 was allowed and predicting no change gives 0.70. A change of insulator was 0.69 eV off for electrons, against 0.64, and 0.87 for holes, against 0.92. Without silica, both were about twice as far off as predicting no change. Against internal photoemission, the conduction edges of insulators other than silica lay 0.5 eV too low on silicon, on average, and 0.5 eV too high on germanium. Barriers for holes were 0.7 eV too high on average, and Al₂O₃'s and HfO₂'s on silicon 0.9 to 2.3 eV too high. Nine of the alloy channels weren't compared, SiGe among them. The channel's gap, which the barrier for electrons subtracts, is unchecked, as are the density, the permittivity and the bonds.", "properties": {}}, "caveats": ["The potential feels no long-range field, and it sets where the ions near the interface end up, and so the interface's dipole. Melting eight pairs again in r²SCAN moved their mean barriers by up to 0.7 eV, and the standard errors leave that out.", "A stack has a gap if r²SCAN gives it over 0.3 eV at its one k-point. The others are averaged in, and the mean is unsound if they are the majority.", "By our own rule, a cell is partly crystallised if its cations' strongest Bragg peak is over half a perfect crystal's. Glassy ones have 0.15 to 0.4 of it, and some lie between.", "The hybrid's gaps of these glasses can miss those of real films by about 2 eV either way. Silica's is 9.9 eV against a measured 8.9 (Afanas'ev and Stesmans, 2000)."], "against_photoemission": "This very pair wasn't compared. In the check's TiO₂ on Si, the barrier for holes is 1.13 eV above one group's measured value. In the check's Y₂O₃ on Si, the insulator's conduction edge over the channel's valence edge is 0.13 eV below the median of 2 series of measurements (whose values span 0.4 eV), and the barrier for holes is 0.14 eV below the median of 2 series of measurements (whose values span 0.8 eV). This design may miss by another amount.", "this_stack": {"electron_barrier_ev": 0.829, "hole_barrier_ev": 3.276, "r2scan_gap_at_one_k_point_ev": 0.564}, "mean_of_all_stacks": {"electron_barrier_ev": 0.731, "hole_barrier_ev": 3.373, "percent_with_a_gap": 100.0}, "partly_crystallised": false, "strongest_bragg_peak_of_the_cations": 0.22, "mean_atom_of_the_channel_faces": {"bonds_to_insulator_anions": 2.0, "bonds_to_insulator_cations": 0.0, "bonds_along_the_face": 0.0, "share_with_under_four_bonds": 0.0}, "largest_force_left_ev_angstrom": 0.101, "quench_ps": 13.8, "structure_from_learned_potential": {"lattice_angstrom": [[10.88, 0.0, 0.0], [0.0, 10.88, 0.0], [0.0, 0.0, 31.052]], "sites_fractional": [["Si", 0.0305, 0.0347, 0.4405], ["Si", 0.2527, 0.2252, 0.4398], ["Si", 0.9812, 0.4869, 0.4392], ["Si", 0.2672, 0.7714, 0.4396], ["Si", 0.4789, 0.9715, 0.4359], ["Si", 0.7705, 0.2803, 0.4443], ["Si", 0.524, 0.5152, 0.4412], ["Si", 0.7277, 0.7262, 0.4362], ["Si", 0.1329, 0.3744, 0.3992], ["Si", 0.376, 0.116, 0.3914], ["Si", 0.1251, 0.8801, 0.3949], ["Si", 0.3739, 0.6219, 0.3981], ["Si", 0.6275, 0.3736, 0.396], ["Si", 0.8758, 0.1323, 0.3992], ["Si", 0.6244, 0.8702, 0.3933], ["Si", 0.8729, 0.6209, 0.3923], ["Si", 0.0019, 0.2536, 0.3529], ["Si", 0.2482, 0.9978, 0.3486], ["Si", 0.0007, 0.751, 0.3511], ["Si", 0.2496, 0.4999, 0.3526], ["Si", 0.5014, 0.249, 0.3513], ["Si", 0.7522, 0.0032, 0.353], ["Si", 0.4974, 0.7458, 0.3508], ["Si", 0.7476, 0.4971, 0.3495], ["Si", 0.125, 0.125, 0.3066], ["Si", 0.375, 0.375, 0.3066], ["Si", 0.125, 0.625, 0.3066], ["Si", 0.375, 0.875, 0.3066], ["Si", 0.625, 0.125, 0.3066], ["Si", 0.875, 0.375, 0.3066], ["Si", 0.625, 0.625, 0.3066], ["Si", 0.875, 0.875, 0.3066], ["Si", 0.0, 0.0, 0.2628], ["Si", 0.25, 0.25, 0.2628], ["Si", 0.0, 0.5, 0.2628], ["Si", 0.25, 0.75, 0.2628], ["Si", 0.5, 0.0, 0.2628], ["Si", 0.75, 0.25, 0.2628], ["Si", 0.5, 0.5, 0.2628], ["Si", 0.75, 0.75, 0.2628], ["Si", 0.125, 0.375, 0.219], ["Si", 0.375, 0.125, 0.219], ["Si", 0.125, 0.875, 0.219], ["Si", 0.375, 0.625, 0.219], ["Si", 0.625, 0.375, 0.219], ["Si", 0.875, 0.125, 0.219], ["Si", 0.625, 0.875, 0.219], ["Si", 0.875, 0.625, 0.219], ["Si", 0.0, 0.25, 0.1752], ["Si", 0.25, 0.0, 0.1752], ["Si", 0.0, 0.75, 0.1752], ["Si", 0.25, 0.5, 0.1752], ["Si", 0.5, 0.25, 0.1752], ["Si", 0.75, 0.0, 0.1752], ["Si", 0.5, 0.75, 0.1752], ["Si", 0.75, 0.5, 0.1752], ["Si", 0.125, 0.125, 0.1314], ["Si", 0.375, 0.375, 0.1314], ["Si", 0.125, 0.625, 0.1314], ["Si", 0.375, 0.875, 0.1314], ["Si", 0.625, 0.125, 0.1314], ["Si", 0.875, 0.375, 0.1314], ["Si", 0.625, 0.625, 0.1314], ["Si", 0.875, 0.875, 0.1314], ["Si", 0.9965, 0.005, 0.0859], ["Si", 0.2504, 0.2454, 0.0843], ["Si", 0.9989, 0.5036, 0.0867], ["Si", 0.242, 0.7539, 0.0886], ["Si", 0.4971, 0.0063, 0.0858], ["Si", 0.7489, 0.2479, 0.0853], ["Si", 0.5043, 0.4985, 0.0891], ["Si", 0.7494, 0.7477, 0.0861], ["Si", 0.1191, 0.3751, 0.043], ["Si", 0.3788, 0.126, 0.0352], ["Si", 0.1201, 0.8785, 0.0423], ["Si", 0.3751, 0.6269, 0.0507], ["Si", 0.6244, 0.3776, 0.0423], ["Si", 0.8704, 0.1232, 0.038], ["Si", 0.6201, 0.8749, 0.0443], ["Si", 0.8791, 0.6286, 0.0398], ["Si", 0.9789, 0.2713, 0.9947], ["Si", 0.2657, 0.97, 0.9961], ["Si", 0.9777, 0.7798, 0.9946], ["Si", 0.2707, 0.4923, 0.0069], ["Si", 0.4829, 0.288, 0.9924], ["Si", 0.7514, 0.9772, 0.9964], ["Si", 0.473, 0.7632, 0.0047], ["Si", 0.7676, 0.4842, 0.9985], ["Ti", 0.4591, 0.3019, 0.8823], ["Ti", 0.8246, 0.2324, 0.6428], ["O", 0.0101, 0.7161, 0.5535], ["O", 0.0592, 0.4568, 0.5628], ["O", 0.672, 0.7074, 0.8836], ["O", 0.5547, 0.0969, 0.5734], ["O", 0.9811, 0.9739, 0.8756], ["O", 0.2223, 0.6626, 0.7816], ["O", 0.6303, 0.2346, 0.8619], ["O", 0.4971, 0.3311, 0.5665], ["Y", 0.1518, 0.0856, 0.8908], ["Y", 0.8504, 0.8194, 0.9025], ["O", 0.1955, 0.7103, 0.6054], ["Y", 0.2263, 0.7272, 0.9171], ["O", 0.5119, 0.0758, 0.6576], ["O", 0.8547, 0.3456, 0.7732], ["Y", 0.1591, 0.4042, 0.9207], ["O", 0.5278, 0.69, 0.9645], ["O", 0.9746, 0.6293, 0.6444], ["O", 0.0044, 0.6356, 0.7566], ["O", 0.6928, 0.6117, 0.6635], ["Ti", 0.1436, 0.5365, 0.7459], ["O", 0.467, 0.732, 0.7033], ["O", 0.8431, 0.4518, 0.8607], ["O", 0.3978, 0.0798, 0.7449], ["O", 0.3826, 0.5827, 0.5626], ["O", 0.4022, 0.8142, 0.7896], ["Y", 0.8772, 0.4387, 0.5372], ["O", 0.7254, 0.6749, 0.751], ["O", 0.8034, 0.4088, 0.6854], ["O", 0.8679, 0.3453, 0.5989], ["Ti", 0.0669, 0.0456, 0.6584], ["O", 0.0424, 0.9239, 0.6183], ["O", 0.2011, 0.8163, 0.8542], ["O", 0.3402, 0.2571, 0.4796], ["O", 0.36, 0.8512, 0.9855], ["O", 0.528, 0.4169, 0.7145], ["Ti", 0.3528, 0.4081, 0.6758], ["O", 0.6817, 0.0158, 0.953], ["O", 0.5782, 0.2304, 0.7706], ["O", 0.6758, 0.5453, 0.5627], ["Y", 0.0487, 0.7803, 0.8083], ["O", 0.9855, 0.9718, 0.4838], ["O", 0.1344, 0.2704, 0.8632], ["O", 0.1978, 0.7241, 0.483], ["O", 0.2358, 0.0506, 0.6692], ["Y", 0.9844, 0.779, 0.4892], ["O", 0.1376, 0.1342, 0.4525], ["O", 0.8264, 0.1774, 0.7054], ["Ti", 0.6799, 0.6735, 0.6057], ["O", 0.864, 0.37, 0.9799], ["O", 0.0551, 0.216, 0.7607], ["O", 0.0488, 0.2406, 0.9499], ["Y", 0.653, 0.9506, 0.6174], ["O", 0.3894, 0.1608, 0.8927], ["O", 0.5788, 0.4677, 0.8843], ["O", 0.5011, 0.4632, 0.4907], ["O", 0.649, 0.2929, 0.6393], ["Y", 0.0447, 0.423, 0.632], ["Ti", 0.0335, 0.7577, 0.6093], ["Ti", 0.3684, 0.1298, 0.6877], ["O", 0.9259, 0.9358, 0.7899], ["O", 0.375, 0.8705, 0.4519], ["Ti", 0.3783, 0.6842, 0.7551], ["O", 0.901, 0.7157, 0.8463], ["O", 0.78, 0.7923, 0.5952], ["O", 0.3766, 0.2572, 0.6423], ["Ti", 0.6322, 0.774, 0.7161], ["O", 0.2896, 0.5603, 0.711], ["O", 0.4531, 0.5615, 0.7843], ["Y", 0.8242, 0.9903, 0.7311], ["O", 0.3402, 0.4063, 0.8972], ["O", 0.4015, 0.6491, 0.8876], ["O", 0.4977, 0.0206, 0.8249], ["O", 0.2023, 0.9958, 0.9505], ["O", 0.0065, 0.5571, 0.4849], ["O", 0.7295, 0.861, 0.6799], ["Y", 0.3079, 0.5269, 0.8385], ["Ti", 0.8633, 0.0291, 0.8359], ["O", 0.5481, 0.2755, 0.9449], ["Y", 0.1827, 0.5991, 0.5413], ["Ti", 0.9437, 0.2881, 0.7268], ["Y", 0.9947, 0.362, 0.8266], ["O", 0.738, 0.0919, 0.7892], ["O", 0.1674, 0.4262, 0.7886], ["Ti", 0.5155, 0.3923, 0.7754], ["O", 0.539, 0.0356, 0.4766], ["O", 0.4866, 0.4927, 0.6403], ["Ti", 0.5125, 0.4889, 0.5495], ["O", 0.8577, 0.8722, 0.9807], ["O", 0.5409, 0.765, 0.6108], ["Y", 0.5611, 0.0338, 0.8946], ["O", 0.6544, 0.4272, 0.8008], ["O", 0.7986, 0.0873, 0.6219], ["O", 0.7089, 0.2633, 0.4914], ["O", 0.4012, 0.3368, 0.8183], ["Y", 0.2494, 0.2127, 0.7856], ["O", 0.0352, 0.4391, 0.7084], ["O", 0.025, 0.7499, 0.946], ["O", 0.2409, 0.0451, 0.8266], ["Y", 0.7356, 0.3617, 0.9097], ["Ti", 0.7252, 0.2567, 0.8088], ["Y", 0.7441, 0.6029, 0.8276], ["Ti", 0.6358, 0.4434, 0.6711], ["Y", 0.8732, 0.5915, 0.7046], ["O", 0.1434, 0.5576, 0.8776], ["Ti", 0.3431, 0.9086, 0.837], ["O", 0.3101, 0.2875, 0.7179], ["O", 0.2143, 0.5622, 0.9652], ["O", 0.711, 0.5257, 0.9527], ["Y", 0.3733, 0.6617, 0.6346], ["O", 0.6252, 0.6229, 0.4495], ["O", 0.8686, 0.2024, 0.8443], ["Ti", 0.5198, 0.2104, 0.6138], ["O", 0.881, 0.3819, 0.4593], ["O", 0.3642, 0.3835, 0.9881], ["O", 0.7404, 0.9582, 0.8656], ["O", 0.7934, 0.7682, 0.4794], ["Ti", 0.5533, 0.6187, 0.9107], ["O", 0.406, 0.9031, 0.8898], ["O", 0.2425, 0.4632, 0.6386], ["O", 0.0055, 0.9744, 0.7023], ["Ti", 0.5496, 0.0546, 0.7736], ["O", 0.009, 0.2221, 0.6569], ["O", 0.6213, 0.9167, 0.7486], ["Y", 0.5193, 0.2048, 0.5083]]}, "structure_after_r2scan": {"lattice_angstrom": [[10.88, 0.0, 0.0], [0.0, 10.88, 0.0], [0.0, 0.0, 31.052]], "sites_fractional": [["Si", 0.0304, 0.0344, 0.4397], ["Si", 0.2522, 0.2242, 0.4394], ["Si", 0.9815, 0.4868, 0.439], ["Si", 0.2671, 0.7728, 0.4391], ["Si", 0.4786, 0.9715, 0.4356], ["Si", 0.7689, 0.2807, 0.4437], ["Si", 0.5235, 0.5177, 0.4396], ["Si", 0.7285, 0.7253, 0.4361], ["Si", 0.1338, 0.3752, 0.3998], ["Si", 0.3761, 0.1162, 0.3915], ["Si", 0.1252, 0.8804, 0.3947], ["Si", 0.3731, 0.6236, 0.3978], ["Si", 0.6263, 0.374, 0.3958], ["Si", 0.8753, 0.1323, 0.3994], ["Si", 0.6252, 0.8704, 0.3939], ["Si", 0.8739, 0.6211, 0.3925], ["Si", 0.0018, 0.254, 0.353], ["Si", 0.2487, 0.9982, 0.3484], ["Si", 0.001, 0.7511, 0.3509], ["Si", 0.2497, 0.5001, 0.3523], ["Si", 0.5008, 0.2485, 0.3509], ["Si", 0.7522, 0.0028, 0.3528], ["Si", 0.4984, 0.7468, 0.3508], ["Si", 0.7478, 0.4973, 0.3494], ["Si", 0.125, 0.125, 0.3066], ["Si", 0.375, 0.375, 0.3066], ["Si", 0.125, 0.625, 0.3066], ["Si", 0.375, 0.875, 0.3066], ["Si", 0.625, 0.125, 0.3066], ["Si", 0.875, 0.375, 0.3066], ["Si", 0.625, 0.625, 0.3066], ["Si", 0.875, 0.875, 0.3066], ["Si", 0.0, 0.0, 0.2628], ["Si", 0.25, 0.25, 0.2628], ["Si", 0.0, 0.5, 0.2628], ["Si", 0.25, 0.75, 0.2628], ["Si", 0.5, 0.0, 0.2628], ["Si", 0.75, 0.25, 0.2628], ["Si", 0.5, 0.5, 0.2628], ["Si", 0.75, 0.75, 0.2628], ["Si", 0.125, 0.375, 0.219], ["Si", 0.375, 0.125, 0.219], ["Si", 0.125, 0.875, 0.219], ["Si", 0.375, 0.625, 0.219], ["Si", 0.625, 0.375, 0.219], ["Si", 0.875, 0.125, 0.219], ["Si", 0.625, 0.875, 0.219], ["Si", 0.875, 0.625, 0.219], ["Si", 0.0, 0.25, 0.1752], ["Si", 0.25, 0.0, 0.1752], ["Si", 0.0, 0.75, 0.1752], ["Si", 0.25, 0.5, 0.1752], ["Si", 0.5, 0.25, 0.1752], ["Si", 0.75, 0.0, 0.1752], ["Si", 0.5, 0.75, 0.1752], ["Si", 0.75, 0.5, 0.1752], ["Si", 0.125, 0.125, 0.1314], ["Si", 0.375, 0.375, 0.1314], ["Si", 0.125, 0.625, 0.1314], ["Si", 0.375, 0.875, 0.1314], ["Si", 0.625, 0.125, 0.1314], ["Si", 0.875, 0.375, 0.1314], ["Si", 0.625, 0.625, 0.1314], ["Si", 0.875, 0.875, 0.1314], ["Si", 0.9967, 0.0046, 0.0864], ["Si", 0.25, 0.2476, 0.0842], ["Si", 0.0008, 0.5027, 0.0864], ["Si", 0.2431, 0.7529, 0.0893], ["Si", 0.4976, 0.0061, 0.0861], ["Si", 0.7505, 0.2471, 0.0857], ["Si", 0.5055, 0.497, 0.0894], ["Si", 0.7517, 0.7467, 0.0867], ["Si", 0.1233, 0.3785, 0.0412], ["Si", 0.3792, 0.1289, 0.036], ["Si", 0.121, 0.8779, 0.0437], ["Si", 0.3767, 0.6267, 0.0515], ["Si", 0.6276, 0.3771, 0.0427], ["Si", 0.873, 0.1237, 0.0382], ["Si", 0.6246, 0.8761, 0.0457], ["Si", 0.8821, 0.6292, 0.0398], ["Si", 0.9819, 0.2707, 0.9949], ["Si", 0.2663, 0.9716, 0.9989], ["Si", 0.9831, 0.7803, 0.995], ["Si", 0.2766, 0.4974, 0.0047], ["Si", 0.4851, 0.2871, 0.994], ["Si", 0.7555, 0.9765, 0.9975], ["Si", 0.4785, 0.7638, 0.0075], ["Si", 0.7709, 0.4839, 0.9995], ["Ti", 0.4498, 0.3091, 0.8828], ["Ti", 0.8252, 0.2331, 0.6435], ["O", 0.0136, 0.7246, 0.554], ["O", 0.055, 0.4635, 0.5642], ["O", 0.6729, 0.7036, 0.8839], ["O", 0.5496, 0.0976, 0.5754], ["O", 0.9835, 0.9739, 0.8759], ["O", 0.217, 0.6724, 0.7817], ["O", 0.6257, 0.2369, 0.8639], ["O", 0.4971, 0.3329, 0.5674], ["Y", 0.1533, 0.0873, 0.8929], ["Y", 0.8534, 0.8231, 0.9037], ["O", 0.1977, 0.7111, 0.6061], ["Y", 0.2562, 0.7649, 0.9255], ["O", 0.5111, 0.0794, 0.66], ["O", 0.8526, 0.3578, 0.7756], ["Y", 0.1506, 0.4088, 0.9224], ["O", 0.5276, 0.695, 0.9653], ["O", 0.9758, 0.637, 0.645], ["O", 0.0001, 0.644, 0.7577], ["O", 0.6934, 0.6104, 0.6618], ["Ti", 0.1406, 0.5444, 0.7461], ["O", 0.4669, 0.7372, 0.7055], ["O", 0.8284, 0.4461, 0.861], ["O", 0.4015, 0.08, 0.7483], ["O", 0.3811, 0.5798, 0.564], ["O", 0.4044, 0.8136, 0.7921], ["Y", 0.8775, 0.4352, 0.5362], ["O", 0.7232, 0.678, 0.7519], ["O", 0.8059, 0.4144, 0.6856], ["O", 0.8657, 0.3445, 0.5988], ["Ti", 0.0685, 0.0509, 0.6604], ["O", 0.0485, 0.9284, 0.6203], ["O", 0.2094, 0.8003, 0.8576], ["O", 0.3394, 0.2538, 0.4798], ["O", 0.3648, 0.8538, 0.9887], ["O", 0.5353, 0.4204, 0.7173], ["Ti", 0.3519, 0.409, 0.6771], ["O", 0.6855, 0.0137, 0.9539], ["O", 0.5765, 0.2356, 0.7747], ["O", 0.6689, 0.5478, 0.5628], ["Y", 0.0495, 0.789, 0.8105], ["O", 0.984, 0.9726, 0.4834], ["O", 0.138, 0.2593, 0.8588], ["O", 0.1976, 0.7241, 0.4827], ["O", 0.2347, 0.0569, 0.6745], ["Y", 0.9834, 0.7809, 0.4884], ["O", 0.1366, 0.1343, 0.4527], ["O", 0.8255, 0.1852, 0.7066], ["Ti", 0.675, 0.6763, 0.6055], ["O", 0.8672, 0.3696, 0.9795], ["O", 0.0511, 0.2234, 0.7622], ["O", 0.0504, 0.2374, 0.9492], ["Y", 0.6473, 0.9524, 0.6185], ["O", 0.3807, 0.166, 0.8943], ["O", 0.5666, 0.4619, 0.8902], ["O", 0.495, 0.464, 0.4891], ["O", 0.648, 0.2947, 0.6409], ["Y", 0.0401, 0.4266, 0.6327], ["Ti", 0.0386, 0.7625, 0.6098], ["Ti", 0.3706, 0.1342, 0.6915], ["O", 0.9223, 0.9407, 0.7914], ["O", 0.3737, 0.8721, 0.4524], ["Ti", 0.3747, 0.6871, 0.756], ["O", 0.9032, 0.7183, 0.8476], ["O", 0.7734, 0.7968, 0.5959], ["O", 0.375, 0.2592, 0.6446], ["Ti", 0.629, 0.7835, 0.7199], ["O", 0.2866, 0.568, 0.7115], ["O", 0.4427, 0.5629, 0.786], ["Y", 0.8219, 0.9986, 0.7331], ["O", 0.3287, 0.4124, 0.897], ["O", 0.4019, 0.6514, 0.8898], ["O", 0.4955, 0.0207, 0.829], ["O", 0.2062, 0.9815, 0.9512], ["O", 0.0067, 0.555, 0.4855], ["O", 0.7267, 0.8641, 0.6825], ["Y", 0.2945, 0.5386, 0.8406], ["Ti", 0.8615, 0.0347, 0.8377], ["O", 0.5481, 0.2642, 0.9465], ["Y", 0.1812, 0.6023, 0.541], ["Ti", 0.9392, 0.2983, 0.7294], ["Y", 0.999, 0.3747, 0.8294], ["O", 0.7384, 0.101, 0.7916], ["O", 0.1691, 0.4323, 0.7871], ["Ti", 0.5101, 0.3955, 0.7773], ["O", 0.539, 0.0359, 0.4766], ["O", 0.4816, 0.4928, 0.6443], ["Ti", 0.5098, 0.4892, 0.5475], ["O", 0.8612, 0.8712, 0.9813], ["O", 0.5363, 0.7672, 0.6125], ["Y", 0.5586, 0.0439, 0.8984], ["O", 0.6464, 0.4342, 0.804], ["O", 0.7947, 0.0875, 0.6241], ["O", 0.7077, 0.2649, 0.4913], ["O", 0.3955, 0.3412, 0.8208], ["Y", 0.242, 0.2151, 0.7905], ["O", 0.032, 0.4465, 0.7093], ["O", 0.0341, 0.7552, 0.9465], ["O", 0.2361, 0.0332, 0.8277], ["Y", 0.7293, 0.3591, 0.9126], ["Ti", 0.7258, 0.2672, 0.8128], ["Y", 0.7479, 0.6072, 0.8276], ["Ti", 0.6378, 0.4447, 0.6725], ["Y", 0.8715, 0.6008, 0.7048], ["O", 0.109, 0.5168, 0.8687], ["Ti", 0.3436, 0.9051, 0.8393], ["O", 0.3197, 0.2897, 0.7219], ["O", 0.2241, 0.5694, 0.9623], ["O", 0.7118, 0.5266, 0.954], ["Y", 0.372, 0.6613, 0.6361], ["O", 0.6263, 0.6222, 0.4503], ["O", 0.8674, 0.2076, 0.8466], ["Ti", 0.5172, 0.2137, 0.615], ["O", 0.8802, 0.382, 0.4587], ["O", 0.3727, 0.3889, 0.9873], ["O", 0.7402, 0.9632, 0.8679], ["O", 0.7929, 0.769, 0.4796], ["Ti", 0.554, 0.6183, 0.9126], ["O", 0.4008, 0.9064, 0.8943], ["O", 0.2378, 0.4613, 0.641], ["O", 0.002, 0.9807, 0.7038], ["Ti", 0.5497, 0.0611, 0.7782], ["O", 0.0083, 0.2228, 0.6563], ["O", 0.6237, 0.9234, 0.7529], ["Y", 0.518, 0.2028, 0.5085]]}, "definitions": "The barrier for holes is the channel's valence edge less the insulator's, and that for electrons is the insulator's conduction edge less the channel's. By our own rule, the glass's valence edge passes over one filled level for every 20 anions, which in oxides usually puts it 0.2 to 0.7 eV under the highest, and with nitrogen can put it further. Its conduction edge passes over up to as many empty levels that are spread over fewer than ten atoms.", "run_times": ["r²SCAN and HSE06 on the channel's crystal in our DFT code (8 atoms): 26 s on 16 vCPUs (Intel Xeon).", "melt, quench and vibrations of the glass with PET-MAD, 6 runs (99 atoms): 2,020 to 2,360 s each on 4 vCPUs (AMD EPYC).", "r²SCAN relaxation of the glass in our DFT code, 6 runs (99 atoms): 101 to 805 s each on 16 vCPUs (AMD EPYC, Intel Xeon).", "levels of the glass in our DFT code, once with HSE06 and twice with dielectric-dependent PBE0, 6 runs (99 atoms): 215 to 1,195 s each on 16 vCPUs (AMD EPYC, Intel Xeon).", "melt and quench of the insulator on the channel with PET-MAD, 10 runs (214 atoms): 1,303 to 2,255 s each on 16 vCPUs (AMD EPYC).", "r²SCAN relaxation of the stack in our DFT code, 10 runs (214 atoms): 120 to 254 s each on 16 vCPUs (AMD EPYC, Intel Xeon)."]}